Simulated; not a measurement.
{"formula": "CuAg2Zn8", "space_group": "C2/m", "property": "Bader charges", "method": {"name": "r²SCAN, with Bader's analysis of the density", "program": "our DFT code", "known_error": "In our tests on over 100 crystals, our DFT code's and VASP's mean charges of an element differed by 0.01 e in the median, and by about 0.3 e at most, in perchlorates, where our DFT code's match a calculation with all the electrons."}, "notes": ["Sites are numbered by element in the order of the structure's list, and are given only where an element's atoms differ by 0.05 e or more.", "A Bader charge is not an oxidation state: in a salt it's usually smaller, and in an alloy it also counts how the atoms share the space.", "Our own script averages the atoms' charges, and gives any maximum of the density on a bond between two like atoms of a non-metal or metalloid to those atoms.", "Electrons between the atoms, as in an electride, count as an atom's unless the density has a maximum there."], "structure": {"cell": {"a": 13.884, "b": 3.818, "c": 6.153, "beta": 105.99}, "sites": [["Cu", "2a", 0, 0, 0], ["Ag", "4i", 0.275, 0, 0.3539], ["Zn", "4i", 0.0866, 0, 0.4415], ["Zn", "4i", 0.1743, 0, 0.9055], ["Zn", "4i", 0.3689, 0, 0.8326], ["Zn", "4i", 0.4593, 0, 0.2723]], "relaxed_in": "r²SCAN", "starting_structure": "a calculated one from the Alexandria database"}, "values": {"mean_charges_e": {"Cu": -0.2, "Ag": -0.31, "Zn": 0.1}, "charges_of_unlike_sites_e": {"Zn1": 0.11, "Zn2": 0.12, "Zn3": 0.14, "Zn4": 0.04}, "mean_basin_volumes_Å3": {"Cu": 13.5, "Ag": 17.5, "Zn": 13.5}}, "ground_state": {"method": "r²SCAN", "program": "our DFT code", "energy_above_hull_meV_per_atom": 39, "magnetic_order": "none"}, "run_times": {"this_property": ["Our DFT code, r²SCAN single point with Bader charges (11 atoms, 600 k-points): 20 s on 16 vCPUs (AMD EPYC)."]}}